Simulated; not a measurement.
{"formula": "Na10YbSn12", "space_group": "I-43m", "property": "relaxed structure and formation energy", "method": {"name": "r²SCAN", "program": "dft", "known_error": "On alloys and other crystals with few anions or none in our tests, it missed measured formation enthalpies by 0.05 eV per atom and volumes by 1.5% on average. Its competing phases and elements may have used any of our builds. Put on one zero, their energies agreed within 0.13 meV per atom in nine of ten, but about one magnetic run in fifty ended in another state."}, "notes": ["A learned potential took the relaxation's first steps, and DFT finished it. No distortion of lower symmetry was looked for, except any that an order of spins or orbitals brings, so the crystal may be unstable against one.", "The values with spin–orbit coupling rest on a further run, with no atom moved. All the others leave it out.", "The hull is built from a list of measured and predicted phases of these elements, in the same method. Most of those were relaxed by a learned potential and then loosely by DFT, which in a few left the potential's cell as it was.", "A label such as Na1 counts that element's sites, in the structure's order.", "The formation energy is relative to bcc Na, fcc Yb and grey Sn.", "Our list of phases has no other structure of this formula, so none was compared.", "r²SCAN binds trivalent Yb too weakly, by about 0.6 eV for each Yb atom beyond its usual error, and divalent YbCl₂ by 0.4, in our tests against measurement. It also puts Yb's filled 4f levels too high, which narrows the gap of a compound of divalent Yb or closes it.", "Its band edges weren't searched for again with spin–orbit coupling, so its gap with that may be too wide. Its two gaps alone don't show whether spin–orbit coupling has inverted the bands.", "With spin–orbit coupling a gap in r²SCAN is usually too narrow, unless the bands are inverted, so it needn't be nearer the real one than the gap without."], "caution": "Some of these results are doubtful; see the notes after them.", "structure": {"cell": {"a": 11.194}, "sites": [["Na", "8c", 0.1941, 0.1941, 0.1941], ["Na", "12d", 0.25, 0.5, 0], ["Yb", "2a", 0, 0, 0], ["Sn", "24g", 0.0907, 0.0907, 0.7219]], "relaxed_in": "r²SCAN", "before_relaxation": {"source": "a measured one from the Crystallography Open Database", "space_group": "I-43m", "cell": {"a": 11.177}, "sites": [["Na", "8c", 0.1946, 0.1946, 0.1946], ["Na", "12d", 0.25, 0.5, 0], ["Yb", "2a", 0, 0, 0], ["Sn", "24g", 0.0905, 0.0905, 0.7224]]}}, "values": {"formation_energy_eV_per_atom": -0.33, "energy_above_hull_meV_per_atom": 0, "cohesive_energy_eV_per_atom": 2.59, "band_gap_eV": 0.55, "gap_is_direct": true, "least_direct_gap_eV": 0.55, "density_g_per_cm3": 4.33, "volume_Å3_per_atom": 30.5, "magnetic_order": "none", "formation_energy_with_spin_orbit_eV_per_atom": -0.329, "band_gap_with_spin_orbit_eV": 0.28, "least_direct_gap_with_spin_orbit_eV": 0.28, "dimensions_of_bonding": 3, "is_polar": false, "nearest_neighbours_Å": {"Sn–Sn": 2.87, "Na–Sn": 3.22, "Yb–Sn": 3.43}, "neighbours": {"Na1": "9 Sn (3 at 3.42 and 6 at 3.52 Å), 1 Yb at 3.76 Å and 6 Na at 4.10 Å", "Na2": "4 Sn at 3.22 Å and 8 Na (4 at 3.96 and 4 at 4.10 Å)", "Yb": "12 Sn at 3.43 Å and 4 Na at 3.76 Å", "Sn": "3 Sn (1 at 2.87 and 2 at 2.97 Å), 5 Na (2 at 3.22, 1 at 3.42 and 2 at 3.52 Å) and 1 Yb at 3.43 Å"}, "lowest_mixture_of_other_formulas": [{"formula": "NaSn", "space_group": "I4_1/acd", "share_of_atoms": 0.522, "formation_energy_eV_per_atom": -0.263, "structure_is_from": "the Materials Project"}, {"formula": "Na4YbSn6", "space_group": "P6_3/mmc", "share_of_atoms": 0.478, "formation_energy_eV_per_atom": -0.361, "structure_is_by_analogy": true}], "energy_above_that_mixture_meV_per_atom": -20}, "measured": ["Measured at an unlisted temperature: a = 11.177 Å (Todorov and Sevov, Inorganic Chemistry 45, 4478, 2006; COD 4343933). The relaxed volume is 0.5% larger. In the measured cell, the relaxed fractional coordinates put every atom within 0.01 Å of its measured place.", "Measured: volume 30.35 Å³/atom (diffraction)."], "notes_on_the_results": {"notes": ["With a gap as narrow as this crystal's, r²SCAN can put the wrong valley lowest, as it does in Ge.", "The relaxed crystal is itself among the listed phases, one from the Materials Project, and the Materials Project or the COD lists a sample in its space group.", "No moments survive from a start with parallel spins.", "The band gap is direct, at a point near k = (0.5, 0.5, 0.17). The valence bands are as high at P, to within 0.01 eV. Here k is in the reciprocal axes of the conventional cell.", "At its size, the gap in r²SCAN is typically 20 to 40% too narrow, by our tests, and can be under half the real one."]}, "run_times": {"relaxation_and_ground_state": ["The learned potential PET-MAD, first guess at the structure, which DFT may not use (23 atoms): 13 s on 4 vCPUs (AMD EPYC).", "r²SCAN single point, 3 runs (23 atoms): from 19 s (3×3×3 k-mesh) to 32 s (3×3×3 k-mesh, spin-polarised) on 4 vCPUs (AMD EPYC), summing to 76 s.", "r²SCAN relaxation (23 atoms, 3×3×3 k-mesh, 5 steps): 15 s on 16 vCPUs (AMD EPYC).", "r²SCAN single point with band energies, 2 runs (23 atoms, 32 k-points): 17 s (bands at 19 k-points) and 18 s (bands at 22 k-points) on 16 vCPUs (AMD EPYC).", "r²SCAN+SOC single point with band energies (23 atoms, 3×3×3 k-mesh, bands at 7 k-points): 36 s on 16 vCPUs (AMD EPYC).", "Together these used 29 vCPU-minutes."]}}